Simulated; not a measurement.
{"film": "amorphous Ga₂O₃", "defect": "one added H", "method": "Plane-wave PAW DFT in VASP 6.6.1, with the potentials In_d, Ga_d_GW, Zn, O and H, at 450 eV, in a periodic amorphous cell of about 72 metal atoms, made self-consistent at the one k-point (¼, ¼, ¼). Each run begins with a rough one in PBEsol, which in a charged cell gives a BRMIX warning, as it starts from neutral atoms. Every run is a single point at a structure that r²SCAN relaxed in our DFT code, in a cell that a learned potential had quenched. A defect's structure is a minimum from a search about one site. It needn't be the lowest there, nor its charge the stable one. The cell has one defect for about 100 O, and a uniform background cancels any charge. Its O are matched to the perfect film's by the least movement, which also names any vacant site, and a distance from the defect is from the nearest of that site and its H. r²SCAN and LAK are meta-GGAs, and HSE06 is a screened hybrid. A shift is a core electron's binding energy, as XPS sees it, less its element's mean in the perfect cell. An initial-state shift has no hole, and is that of the depth of r²SCAN's 1s level, for the metals too. A shift with the hole comes from the cost in total energy of taking an electron from one atom's O 1s, In 3d, Ga 2p or Zn 2p shell and out of the cell, while the valence electrons relax, without spin, and the atoms and the other core electrons are held. That cost less the 1s level's depth is set against its mean over eight O, or two atoms of that metal, drawn at random from the perfect cell, and the difference is added to the initial-state shift. A defect's cell is aligned with the perfect one on the levels of the half of the atoms that lie furthest from the defect. The atoms described are any hydroxyl's O, the nearest metal to any H on metal and, where electrons are trapped, the nearby metal or pair of metals whose spheres gain most s electrons in r²SCAN. Beside an H, those must also match the metals that hold the electrons in our DFT code. If that leaves no O or no metal, the most changed one is added, which is that within 4 Å whose 1s level the defect moves most, up or down. In, Ga and Zn count as bonded to O within 2.65, 2.35 and 2.5 Å, and to H within 2.45, 2.2 and 2.25, and H to O within 1.3.", "film's_making": "The film is modelled by 8 cubic, periodic and stoichiometric cells of 180 atoms, with no surface and no hydrogen of their own. A learned potential cooled each from a melt, at 10 K/ps from 1,900 to 700 K, at no pressure. r²SCAN relaxed the cells to zero pressure, though a cube keeps a shear stress of about 1 GPa, and aged them: it put a vacancy (neutral, and +2) or a proton at each O, or a hydride beside each metal atom, relaxed, undid that and relaxed again, and kept any form that was over 0.04 eV lower with no O–O or metal–metal bond. A wider search can still find lower ones. A sputtered or ALD film isn't made so, and its structure may differ.", "known_errors": "An initial-state shift can have the wrong sign beside a defect: in our first 450 or so defects, r²SCAN's hole added 0.4 to 1.0 eV at a hydroxyl, and took 0.3 to 1.0 eV from a metal with trapped electrons, 0.2 ± 0.1 from a hydride's metal and 0.1 ± 0.2 from an O beside a vacancy. Beside a charged defect that was alone, with no free carriers, the shifts would be roughly 0.2 eV higher for each positive charge and lower for each negative one, which can be 100% of them, and that isn't added. The few drawn atoms leave the zero of the shifts with a hole unsure by about 0.04 eV, or 8% of a shift of 0.5 eV. In five defects' cells, a cutoff of 600 eV or four k-points moved r²SCAN's shifts by at most 0.01 eV, or 2% of their mean size. Between gases, such shifts were within about 5% of those of PySCF with all electrons, though each metal had only two or three gases. No larger cell was tried, and no second code has repeated a film.", "lab_check": "Against hydroxyls' measured O 1s shifts in eight crystalline hydroxides and oxyhydroxides, r²SCAN's were 14% (0.16 eV) off on average, mostly too small, which passes our bar of 25%. LAK's and HSE06's were 12% off. In amorphous InGaZnO₄, ZnGa₂O₄ and ZnAl₂O₄, seven separations of O 1s from a metal's line, less the same in that metal's own oxide, were 92% (0.23 eV) off in r²SCAN, which misses that bar, though the sources themselves scatter by 0.1 to 0.3 eV. The shifts of metal–metal bonds in GaSe and InSe had the right sign and were 33% too small, but are too few for a test. No shift at a vacancy or a hydride was checked.", "series": "XPS shifts: added H atoms in amorphous Ga₂O₃", "cell": {"name": "cell 8, site 83", "atoms_with_no_defect": "Ga72 O108", "side_Å": 12.96, "film's_density_g/cm³": 5.26}, "charge": "−1", "hydrogen_is": "H on metal", "atoms_within_4_Å_of_the_defect_or_described_below,_by_their_numbers_in_this_cell,_xyz_in_Å": "H 180: 0.00 0.00 0.00; Ga 4: 0.53 1.36 -0.39; O 157: -2.21 -0.07 0.39; Ga 40: -1.50 -1.72 0.76; O 147: -0.42 -2.32 -0.68; O 101: 2.35 1.07 0.27; O 125: -0.03 2.23 -1.89; O 83: 2.44 -1.39 -1.10; O 99: 0.56 2.88 0.79; O 134: -0.60 -1.91 2.37; Ga 59: 1.37 -2.77 -0.27; O 160: 2.06 -1.96 1.25; O 94: -0.41 -0.28 -3.08; Ga 19: -1.07 -1.79 -2.37; Ga 10: 3.19 -0.55 0.45; Ga 35: -3.35 0.43 -1.03; O 88: -1.68 1.80 2.68; Ga 71: 1.19 -2.16 2.81; Ga 70: -3.12 0.74 1.94; O 100: -2.85 -1.29 -2.08; Ga 16: 2.41 2.62 1.34; Ga 24: -1.29 1.47 -3.44; O 145: -2.82 1.69 -2.25", "about_this_form": ["This form came from a search for H on metal, which usually isn't the lowest at this charge: in r²SCAN a hydroxyl beside a metal–metal bond is often lower."], "atoms": [{"line": "O 1s of atom 157", "is": "the most changed O within 4 Å", "neighbours_(and_how_many_O_each_metal_has)": "Ga at 1.84 Å (4 O), Ga at 1.89 Å (5 O), Ga at 1.97 Å (5 O); H at 2.25 Å", "from_the_defect_Å": 2.24, "in_the_perfect_film": "Ga at 1.89 Å (4 O), Ga at 1.90 Å (4 O), Ga at 1.95 Å (4 O)", "moved_from_there_Å": 1.11, "initial-state_shift_in_r²SCAN_eV": -0.57, "of_which_the_change_from_the_perfect_film_eV": -1.16, "shift_with_the_hole_eV": {"r²SCAN": -0.62, "LAK": -0.63, "HSE06": -0.61}}, {"line": "Ga 2p of atom 4", "is": "the nearest metal to an H on metal", "neighbours": "O at 1.83, 1.92 and 1.96 Å; H at 1.51 Å; nearest metal Ga at 2.85 Å", "from_the_defect_Å": 1.51, "in_the_perfect_film": "O at 1.80, 1.89, 1.89 and 1.90 Å; nearest metal Ga at 2.88 Å", "moved_from_there_Å": 0.27, "initial-state_shift_in_r²SCAN_eV": -0.46, "of_which_the_change_from_the_perfect_film_eV": -0.61, "shift_with_the_hole_eV": {"r²SCAN": -0.55, "LAK": -0.56, "HSE06": -0.59}}], "other_atoms_within_4_Å": {"columns": "the atom (and its neighbours), its distance from the defect in Å, its initial-state shift in r²SCAN, and the change in that from the perfect film, in eV", "rows": ["Ga 40 (4 O) 2.41 -0.20 -0.58", "O 147 (Ga3) 2.46 0.51 -0.14", "O 101 (Ga3) 2.59 -0.45 -0.62", "O 125 (Ga3) 2.92 -0.85 -0.16", "O 83 (Ga3) 3.02 -0.58 -0.13", "O 99 (Ga3) 3.04 0.04 -0.20", "O 134 (Ga3) 3.10 0.03 -0.34", "Ga 59 (5 O) 3.10 0.12 0.04", "O 160 (Ga3) 3.11 0.07 -0.07", "O 94 (Ga3) 3.12 -0.46 -0.09", "Ga 19 (4 O) 3.16 0.12 -0.19", "Ga 10 (5 O) 3.27 -0.14 -0.24", "Ga 35 (5 O, was 4 O) 3.53 -0.14 -0.61", "O 88 (Ga3) 3.64 -0.07 -0.13", "Ga 71 (4 O) 3.74 0.00 -0.10", "Ga 70 (5 O, was 4 O) 3.74 -0.38 -0.49", "O 100 (Ga3) 3.75 0.12 -0.32", "Ga 16 (5 O) 3.80 -0.37 -0.26", "Ga 24 (6 O) 3.95 -0.42 -0.10", "O 145 (Ga3) 3.98 -0.29 -0.03"]}, "initial-state_shifts_in_r²SCAN_of_the_cell's_108_O": {"mean_change_from_the_perfect_film_of_the_12_within_4_Å_eV": -0.28, "greatest_eV": {"here": 0.69, "at_the_same_sites_in_the_perfect_film": 0.71}, "number_over_+0.8_eV": {"here": 0, "at_the_same_sites_in_the_perfect_film": 0}}, "rough_addition_to_the_shifts_beside_the_defect_if_it_were_alone,_with_no_background_or_free_carriers,_as_a_point_charge_in_the_film's_calculated_static_permittivity_eV": -0.23, "mean_seconds_for_one_hole_on_16_vCPUs,_with_the_last_two_starting_from_r²SCAN's_orbitals": {"the start in PBEsol": 248, "r²SCAN": 328, "LAK": 370, "HSE06": 2366}, "run_times": ["r²SCAN ground state, with core levels and field gradients, in VASP, 2 runs (180 to 181 atoms): 453 to 736 s each on 16 vCPUs (AMD EPYC, Intel Xeon).", "single points with a core hole in r²SCAN, then LAK, then HSE06, in VASP, 2 runs (181 atoms): 3,213 to 3,416 s each on 16 vCPUs (Intel Xeon).", "LAK ground state, with core levels and field gradients, in VASP (181 atoms): 728 s on 16 vCPUs (AMD EPYC).", "HSE06 ground state, with core levels and field gradients, in VASP (181 atoms): 3,545 s on 16 vCPUs (AMD EPYC)."]}